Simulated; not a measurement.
{"property": "migration barrier of a dopant or an impurity", "host": "NiSi", "host_structure": "orthorhombic", "guest": "F", "defect": "interstitial F", "definition": "The highest point of the lowest path that was found on which the guest can travel without end in at least one direction, counted from the defect's lowest form (a form is a relaxed local minimum). As for diffusion in equilibrium, the path needn't pass through that form, though a guest that starts there has to get out of it first. The guest may take a host atom's site while that atom stays beside it (within 3.3 Å for the lowest form, unless the path has a lower one, and about 4.7 Å on the way). It leaves out the energy to form the defect, and any trapping at others.", "method": "Plane-wave PAW DFT in our DFT code, on the host's r²SCAN lattice, with the supercell fixed and all atoms free. Forms were relaxed from many starts and joined by climbing-image elastic bands, in r²SCAN at 420 eV, in 96 sites with 2×2×2 k-points. In all it took 39 relaxations and 38 bands in r²SCAN. r²SCAN's barrier is from single points on the deciding structures, at 520 eV with 4×4×4 k-points. It has no spin polarisation. There is no zero-point, thermal, spin–orbit or added dispersion term.", "known_errors": "r²SCAN missed 13 measured barriers of H, C, N and O in elemental metals by 0.18 eV on average (at worst 0.60 too high). No compound was checked. The search can miss a lower form or path. A second one, with other random starts and twice the effort, moved 3 of 97 barriers by over 0.1 eV. VASP, on the same structures, came within 0.02 eV of 18 r²SCAN barriers of closed-shell defects in hosts with a gap, on average, and 0.11 at worst.", "migration_barrier_eV": {"r2SCAN": 0.66}, "r2SCAN_barrier_is_for_travel": "along [0 1 0]", "directions": {"about": "These are r²SCAN's as relaxed, and those by extent count from form A. Directions and planes are in the conventional cell, and stand for their equivalents, which together may span more dimensions than one path does. All but the lowest had a lighter search, and so are upper bounds.", "r2SCAN_barriers_by_extent_of_travel_eV": {"along [0 1 0]": 0.66, "in all three dimensions": 0.82}}, "path": {"about": "Structures and energies here are r²SCAN's as relaxed, before the final single points, and energies count from form A. A letter stands for all of a form's copies by symmetry, and a hop may be taken either way. Up to five of the lowest forms are listed, with those on the path. Other atoms than those named may lie well off their sites.", "forms": {"A": {"r2SCAN_energy_eV": 0.0, "is": "F 0.8 Å from a site of Si, with a displaced Si atom 1.6 Å from it. Nearest to the guest are 1 Si at 1.63 Å and 1 Ni at 1.99 Å."}, "B": {"r2SCAN_energy_eV": 0.08, "is": "F between the sites. Nearest to the guest are 1 Si at 1.67 Å and 1 Ni at 2.01 Å."}, "C": {"r2SCAN_energy_eV": 0.17, "is": "F 0.6 Å from a site of Si, with a displaced Si atom 1.7 Å from it. Nearest to the guest are 1 Si at 1.67 Å and 1 Ni at 2.04 Å."}, "D": {"r2SCAN_energy_eV": 0.2, "is": "F between the sites, with a displaced Ni atom 2.7 Å from it. Nearest to the guest are 2 Si at 1.78 to 1.81 Å."}, "E": {"r2SCAN_energy_eV": 2.88, "is": "F 0.9 Å from a site of Ni, with a displaced Ni atom 2.6 Å from it. Nearest to the guest are 2 Si at 1.80 to 1.86 Å."}}, "hops": [{"hop": 1, "between": ["C", "A"], "largest_moves": "F by 2.5 Å and Si by 1.0 Å", "r2SCAN_energies_along_it_eV": [0.17, 0.33, 0.53, 0.6, 0.51, 0.34, 0.13, 0.0]}, {"hop": 2, "between": ["A", "A"], "largest_moves": "F by 2.8 Å", "r2SCAN_energies_along_it_eV": [0.0, 0.24, 0.51, 0.6, 0.58, 0.66, 0.57, 0.6, 0.45, 0.23, 0.0], "is_the_highest": true}], "a_sequence_of_hops_that_repeats": [1, 1, 2], "at_the_highest_saddle": "Nearest to the guest are 2 Si at 1.76 Å."}, "r2SCAN_as_relaxed_by_sites_in_the_supercell_eV": {"96": 0.66}, "structures": {"about": "The cells are the host's r²SCAN ones. The atoms are those within 4.5 Å of the guest, in Å from it, as r²SCAN relaxed them. The saddle needn't lie beside the lowest form.", "space_group": "Pnma (62)", "conventional_cell_ang": [[5.101, 0.0, 0.0], [0.0, 3.352, 0.0], [0.0, 0.0, 5.566]], "supercell_ang": [[0.0, 0.0, -11.131], [0.0, -10.057, -5.566], [-10.202, 0.0, -5.566]], "lowest_form": ["F 0.00 0.00 0.00", "Si 0.03 -1.36 -0.90", "Ni -1.20 1.30 0.91", "Ni 1.67 1.30 0.16", "Si -1.93 1.13 -1.48", "Si 0.66 1.18 2.33", "Ni -1.06 -2.46 0.78", "Si -0.08 2.77 -0.50", "Ni 1.72 -0.73 -2.16", "Si 2.51 -0.57 1.30", "Ni 1.67 -2.39 0.09", "Ni -0.94 -0.61 -2.76", "Si -2.60 -0.61 1.35", "Ni -0.92 -0.58 2.86", "Si 0.65 -2.28 2.26", "Si -2.02 -2.30 -1.51", "Si 0.68 1.05 -3.27", "Si 3.20 1.06 -1.45", "Ni -3.58 1.08 0.09", "Ni 1.62 2.75 -2.02", "Ni 1.61 -0.59 3.51", "Ni -0.92 2.78 -2.71", "Si 2.53 2.82 1.42", "Si -0.03 -4.02 -0.53", "Ni -3.49 -0.58 -2.03", "Si -2.67 2.83 1.40", "Ni -0.94 2.82 2.93", "Si 0.69 -2.34 -3.41", "Ni -3.59 -2.27 0.09", "Si 3.31 -2.29 -1.44", "Ni 4.13 1.07 0.76"], "highest_saddle": ["F 0.00 0.00 0.00", "Si -1.26 0.87 -0.88", "Si 1.25 -0.87 0.88", "Ni -0.01 -0.99 -2.00", "Ni 0.01 0.99 2.00", "Si -0.92 -2.54 -0.52", "Si 0.92 2.54 0.52", "Ni 2.60 -0.85 -1.02", "Ni -2.60 0.86 1.02", "Ni -2.57 -0.90 -1.10", "Ni 2.57 0.90 1.10", "Si 1.62 0.78 -2.33", "Si -1.62 -0.78 2.33", "Ni 0.02 2.51 -1.73", "Ni -0.02 -2.51 1.73", "Ni 2.56 2.48 -1.05", "Ni -2.57 -2.48 1.05", "Si 1.64 -2.52 -2.32", "Si -1.64 2.52 2.32", "Ni 2.57 -2.64 1.06", "Ni -2.57 2.64 -1.06", "Si -1.70 -0.86 -3.34", "Si 1.70 0.86 3.34", "Ni -0.06 0.84 -3.86", "Ni 0.06 -0.84 3.86", "Si -3.50 0.86 -2.33", "Si 3.50 -0.86 2.33", "Si 4.20 0.84 -0.47", "Si -4.20 -0.84 0.47", "Si 0.90 -4.20 0.45", "Si -0.90 4.20 -0.45", "Si -1.64 2.54 -3.28", "Si 1.64 -2.54 3.28"]}, "warnings_in_any_run_including_those_set_aside": {"cutoff_below_recommended": "The cutoff of 420 eV is below the recommended 500 eV.", "neb_end_point": "The last end point has a residual force of 0.0737 eV/Å, so the barrier from this end point is underestimated."}, "run_times": ["a stretch of the search, which is many r²SCAN relaxations and elastic bands, in our DFT code, 5 runs (97 atoms): 715 to 6,282 s each on 16 vCPUs (AMD EPYC).", "r²SCAN single point, at the higher cutoff and on the finer mesh, in our DFT code, 7 runs (97 atoms): 162 to 286 s each on 16 vCPUs (AMD EPYC, Intel Xeon)."]}